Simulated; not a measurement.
{"formula": "Rb2Mg(SO4)2·6H2O", "space_group": "P2_1/c", "property": "a calculation that gave no result", "of": {"calculation": "Bader's analysis"}, "method": {"name": "Bader's analysis, for the crystal as relaxed in r²SCAN", "program": "dft"}, "notes": ["The remaining notes are on the crystal's structure and ground state.", "The gap in r²SCAN is typically 20 to 30% too narrow, by our tests."], "structure": {"cell": {"a": 6.224, "b": 12.393, "c": 9.177, "beta": 105.71}, "sites": [["Rb", "4e", 0.343, 0.1514, 0.6292], ["Mg", "2a", 0, 0, 0], ["H", "4e", 0.013, 0.6869, 0.6485], ["H", "4e", 0.0754, 0.5976, 0.7728], ["H", "4e", 0.0871, 0.127, 0.2428], ["H", "4e", 0.3193, 0.0932, 0.2157], ["H", "4e", 0.3269, 0.6428, 0.5256], ["H", "4e", 0.3416, 0.5602, 0.401], ["S", "4e", 0.2726, 0.6383, 0.0973], ["O", "4e", 0.017, 0.1115, 0.8308], ["O", "4e", 0.0601, 0.6764, 0.1247], ["O", "4e", 0.1626, 0.1104, 0.1649], ["O", "4e", 0.2268, 0.5747, 0.9562], ["O", "4e", 0.2955, 0.5673, 0.4944], ["O", "4e", 0.3944, 0.5686, 0.2252], ["O", "4e", 0.4163, 0.7323, 0.0885]], "relaxed_in": "r²SCAN", "starting_structure": "a measured one from the Crystallography Open Database"}, "ground_state": {"method": "r²SCAN", "program": "dft", "energy_above_hull_meV_per_atom": 0, "magnetic_order": "none"}, "notes_on_the_results": {"notes": ["The DFT code has no result, since this run didn't finish."]}, "run_times": {"this_calculation": ["r²SCAN single point with Bader charges, stopped by an error, 3 runs (62 atoms, 60 k-points): 2.3 to 4.3 min each on 16 vCPUs (AMD EPYC), summing to 9.9 min."]}}